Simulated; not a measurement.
{"formula": "Cu2BeSiSe4", "space_group": "I-42m", "property": "point defect", "of": {"defect": "Be on Si's site"}, "method": {"name": "r²SCAN supercell at one k-point, searched from several starting structures in PBEsol, corrected for its size, and set against HSE06's band edges", "program": "VASP 6.6.1, with our DFT code for the band edges and the permittivity, and pydefect 0.10.1 for the correction"}, "notes": ["Charges from 0 to −2 were calculated, in a supercell of 48 atoms whose images lie 10.1 Å apart. There, at one mean-value k-point, away from Γ, VASP relaxed nine defect structures with PBEsol, and then, with r²SCAN, the best at each charge that the defect held. A relaxation stops, often at its first step in the second functional, once it is predicted to gain under 4 meV more in the first or 8 meV in the second, and that gain is counted. One that runs out of steps may have up to 50 meV left. The size correction (after Kumagai and Oba) uses a static permittivity of 9.5 to 10.0 by axis.", "The remaining notes are on the crystal's structure and ground state.", "Another structure of this formula, one from our own calculations in space group I-4, lies 34 meV per atom below the crystal.", "r²SCAN puts Cu's and Ag's filled d levels too high, so such a compound's gap is typically 0.6 to 1.1 eV too narrow, and can close."], "caution": "Some of these results are doubtful; see the notes after them.", "values": {"host_band_gap_eV": 1.7, "stable_charges": [0, -1, -2], "further_charges_may_be_stable": true, "transition_levels": [{"charges": "0/-1", "above_valence_band_eV": 0.12, "below_conduction_band_eV": 1.58, "kind": "probably a shallow acceptor"}, {"charges": "-1/-2", "above_valence_band_eV": 0.5, "below_conduction_band_eV": 1.21}], "formation_energy_with_fermi_level_at_valence_band_top_eV": {"0": 1.47, "-1": 1.59, "-2": 2.08}, "formation_energy_with_fermi_level_in_mid_gap_eV": 0.38, "growth_for_these_energies": {"favours_the_defect": "most", "chemical_potentials_from_elements_at_0_K_eV": {"Be": -1.25, "Si": -0.33}, "in_equilibrium_with": ["the phases into which the crystal would decompose, in its place", "solid BeSe from the Materials Project", "solid Cu₄Si from our own calculations", "solid Cu₃SiSe₄ from OQMD", "solid SiSe₂ (structure by analogy)"]}, "unpaired_electrons": {"0": 0, "-1": 1, "-2": 0}}, "structure": {"cell": {"a": 5.312, "c": 11.176}, "sites": [["Cu", "4d", 0, 0.5, 0.25], ["Be", "2a", 0, 0, 0], ["Si", "2b", 0, 0, 0.5], ["Se", "8i", 0.247, 0.247, 0.1187]], "relaxed_in": "r²SCAN", "starting_structure": "a calculated one, made by putting other elements into a structure from the Materials Project or the Crystallography Open Database and relaxing it with the learned potential PET-OMat"}, "ground_state": {"method": "r²SCAN", "program": "our DFT code", "energy_above_hull_meV_per_atom": 37, "magnetic_order": "none"}, "notes_on_the_results": {"notes": ["Aligned by the mean electrostatic potential, HSE06's valence-band top lies 0.59 eV below r²SCAN's, and its conduction-band bottom 0.11 eV above r²SCAN's, whose gap is 1.00 eV with the supercell's settings. Unless it is said below, a deep level stays put while those edges move, so its depth changes by that edge's shift.", "At a charge of 0 and −1 the hole has a wide orbital made of the band's own states, so that hole's energy is counted from the valence-band top, and moves with it from r²SCAN to HSE06.", "At a charge of −2, it has 4 Se at 2.26 Å, where Si had 4 Se at 2.32 Å. At a charge of −1, with one unpaired electron, it has 4 Se at 2.26 Å, where Si had 4 Se at 2.32 Å. At a charge of 0, it has 4 Se at 2.26 Å, where Si had 4 Se at 2.32 Å.", "These energies put the crystal 37 meV per atom above its competing phases of other formulas, so it is taken as level with them, which narrows the chemical potentials' range or fixes them.", "The following capture's numbers are only for information, and aren't settled, since a carrier has a wide orbital, which so small a cell confines. At a charge of −1 the defect can capture an electron from the conduction-band bottom, which frees 1.21 eV. The atoms then move, by 0.6 amu^½ Å in mass-weighted distance, and give 0.05 eV to phonons, so the emission peaks at 1.16 eV. Of that relaxation, 0.04 eV is the correction for the cell's size, mostly for the ions' polarisation beyond it. The motion and its forces are only those within the cell. They relax too little within the cell for the phonons' energy to be told from noise, but by a classical estimate the band is 0.12 eV wide at half its height at 300 K. The two states' parabolas cross 7.0 eV up, which is the classical barrier to capture without light. Any error in HSE06's gap passes into these energies.", "No run was made at a positive charge, since the search stops where PBEsol shows no level of the defect's own for more holes, so such a state isn't ruled out.", "With the Fermi level less than 0.66 eV below the conduction-band bottom its energy is below zero, so it would form until it had pushed the Fermi level back.", "The level (0/−1) is probably shallow, since nearly all of its depth is the correction for the cell's size. This Be has no valence electron left to give once the defect's charge is −2, so at 0 the further holes are on the host's atoms. Only the nearest neighbours are listed, so longer bonds may be left out."], "on_the_method": {"known_error": "This sort of defect wasn't checked systematically, but donors' levels deeper than 0.1 eV were 0.4 eV from measured ones on average, and anion vacancies' 0.6 eV; formation energies were 0.5 eV off for Schottky and Frenkel pairs, nearly all in halides, and a like calculation of neutral oxygen vacancies was 0.8 eV off."}}, "run_times": {"this_property": ["Our DFT code, r²SCAN single point (8 atoms, 75 k-points): 9 s on 4 vCPUs (AMD EPYC).", "Our DFT code, HSE06 single point with band energies (8 atoms, 5×5×5 k-mesh, bands at 5 k-points): 1.8 min on 16 vCPUs (AMD EPYC).", "Our DFT code, r²SCAN single point with band energies (8 atoms, 147 k-points, bands at 4 k-points): 9 s on 4 vCPUs (AMD EPYC).", "Our DFT code, r²SCAN DFPT Γ-point phonons, permittivity and Born charges with their ground state (8 atoms, 147 k-points, 9×9×9 k-mesh for the density and further k-points of its own for the field's response): 55 s on 16 vCPUs (AMD EPYC).", "pydefect, finite-size charge corrections, 9 runs: 2 to 3 s each on 4 vCPUs (AMD EPYC), summing to 19 s.", "Its runs, timed or not, include those on the perfect crystal, and any on an element, but not those behind its hull of competing phases."]}}